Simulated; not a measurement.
{"formula": "LiGaTe2", "space_group": "I-42d", "property": "relaxed structure and ground state", "method": {"name": "RPBE", "program": "dft", "in_general": "The crystal is relaxed with density functional theory in a plane-wave PAW code, using RPBE, a GGA functional, with spin. DFT starts from a learned potential's guess (PET-MAD or PET-OMat) where that lies near the starting structure, and from the starting structure too where the guess goes far. A few collinear magnetic orders are tried wherever a moment survives, and the relaxation keeps the starting symmetry unless such an order lowers it. All this is at 0 K, for perfectly ordered crystals, without zero-point energy, spin–orbit coupling, a Hubbard U or long-range dispersion forces.", "caveats": ["Spin–orbit coupling, which is left out, may narrow this gap. In our tests on 257 tellurides, pooled over methods from PBE and r²SCAN to hybrids and G₀W₀, it took 0.2 eV off the gap in the median, and up to 0.6."]}, "values": {"volume_Å3_per_atom": 32.16, "density_g_per_cm3": 4.28, "formation_energy_eV_per_atom": -0.648, "band_gap_eV": 1.56, "least_direct_gap_eV": 1.56, "magnetic_order": "none"}, "structure": {"cell": {"a": 6.509, "c": 12.147}, "sites": [["Li", "4a", 0, 0, 0], ["Ga", "4b", 0, 0, 0.5], ["Te", "8d", 0.2678, 0.25, 0.125]], "relaxed_in": "RPBE", "starting_structure": "a calculated one from the Materials Project", "before_relaxation": {"space_group": "I-42d", "cell": {"a": 6.357, "c": 11.859}, "sites": [["Li", "4a", 0, 0, 0], ["Ga", "4b", 0, 0, 0.5], ["Te", "8d", 0.2661, 0.25, 0.125]]}}, "notes_on_the_results": {"notes": ["Relaxed LiGaTe₂: space group I-42d, 8 atoms in the primitive cell, 32.16 Å³ per atom, 4.28 g/cm³", "Neighbours: Li has 4 Te at 2.83 Å [LiTe₄ tetrahedron, angles 107 to 115°]. Ga has 4 Te at 2.69 Å [GaTe₄ tetrahedron]. Te has 2 Ga at 2.69 Å and 2 Li at 2.83 Å.", "Formation energy: −0.648 eV per atom, from bcc Li (space group Im-3m), α-Ga (space group Cmce) and trigonal Te (space group P3_121).", "Magnetism: no moments survive from a start with parallel spins.", "Band gap (RPBE): 1.56 eV, direct, at Γ. Spin–orbit coupling, which is left out, may narrow this gap. In our tests on 257 tellurides, pooled over methods from PBE and r²SCAN to hybrids and G₀W₀, it took 0.2 eV off the gap in the median, and up to 0.6."]}, "run_times": {"this_calculation": ["RPBE single point, 2 runs (8 atoms): 6 s (147 k-points) and 7 s (36 k-points, spin-polarised) on 4 vCPUs (AMD EPYC).", "RPBE relaxation (8 atoms, 36 k-points, 6 steps): 8 s on 4 vCPUs (AMD EPYC).", "RPBE single point with band energies, 2 runs (8 atoms, 32 k-points): 6 s (bands at 3 k-points) and 9 s (bands at 39 k-points) on 4 vCPUs (AMD EPYC).", "Together these used 2.4 vCPU-minutes."]}}